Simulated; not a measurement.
{"formula": "ScNbCo2", "space_group": "P4/mmm", "property": "orbital make-up of the electronic states", "method": {"name": "r²SCAN, with Löwdin's projections of the states", "program": "our DFT code", "known_error": "In our tests on 61 crystals, our DFT code and VASP agreed within 0.05 eV on a centre and 1 point on a share nine times in ten, but another choice of orbitals often changes a share by 10 to 60% of itself, and typically moves a centre by 0.1 eV, or by 0.3 for an early metal's d and 0.7 for a metal's p."}, "notes": ["Our DFT code projects the states on free atoms' orbitals, made orthogonal by Löwdin's method, and our own script averages over energy, so counts and shares are approximate.", "A shell's centre is the mean energy of the middle 80% of its filled states, over all its element's atoms, and its marks are the means around their 10% and 90% points. Its count includes its share of the bonds, so a formally empty shell has one too.", "Energies are from the Fermi level, and states are counted down to −12 eV, or −17 for Sc 3d and Nb 4d. A shell may have gaps between its marks, so its centre is a mean and needn't be a level. Weight in a distant band can pull a mark far out, and the centre too.", "Densities of states are of both spins, and are converged to about 5%, except beside narrow peaks and in dips. Those at the Fermi level are averaged over about 0.1 eV, so beside a steep edge they take in its tail.", "The rest of the states lies in shells that aren't named, such as most elements' outer s, or in no orbital, as between the atoms. Most metals' empty p shells aren't projected on, so their neighbours' counts and shares take in part of that weight.", "The d shell of Sc is wide enough to take in part of the neighbours' states, so its weight in the filled states and at the Fermi level can be too high.", "The remaining notes are on the crystal's structure and ground state.", "r²SCAN can give a metal moments that are too large, or that the real one lacks, and can choose the wrong order."], "structure": {"cell": {"a": 3.091, "c": 6.342}, "sites": [["Sc", "1a", 0, 0, 0], ["Nb", "1b", 0, 0, 0.5], ["Co", "2h", 0.5, 0.5, 0.2684]], "relaxed_in": "r²SCAN", "starting_structure": "a calculated one from the Alexandria database"}, "values": {"filled_shells": {"Sc 3d": {"electrons_per_atom": 1.9, "centre_eV": -1.93, "lower_mark_eV": -3.9, "upper_mark_eV": -0.5}, "Nb 4d": {"electrons_per_atom": 4.4, "centre_eV": -2.6, "lower_mark_eV": -4.4, "upper_mark_eV": -0.5}, "Co 3d": {"electrons_per_atom": 7.8, "centre_eV": -2.34, "lower_mark_eV": -3.8, "upper_mark_eV": -1.1}}, "states_at_the_fermi_level_per_eV_per_atom": 0.53, "mean_states_per_eV_per_atom_in_ranges_from_the_fermi_level": {"−1.5 to 0 eV": 1.02, "−0.3 to 0 eV": 0.61, "0 to 0.3 eV": 0.53, "0 to 1.5 eV": 0.82}, "shares_at_the_fermi_level_percent": {"Nb 4d": 44, "Co 3d": 21, "Sc 3d": 18, "the rest": 18}, "states_at_the_fermi_level_per_eV_per_atom_of_its_element": {"Sc 3d": 0.37, "Nb 4d": 0.92, "Co 3d": 0.22}}, "ground_state": {"method": "r²SCAN", "program": "our DFT code", "energy_above_hull_meV_per_atom": 0, "magnetic_order": "ferromagnetic"}, "notes_on_the_results": {"notes": ["Within 1.5 eV of the Fermi level the density of states, per eV and atom and averaged over about 0.1 eV, is highest (2.08) at the upper end of that range. Within 1.5 eV of the Fermi level it is lowest (0.45) at +0.45 eV."]}, "run_times": {"this_property": ["Our DFT code, r²SCAN single point with density of states (4 atoms, 726 k-points, 4,851-point k-mesh for the density of states, spin-polarised): 84 s on 4 vCPUs (Intel Xeon)."]}}